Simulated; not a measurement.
{"formula": "Li4CuCo5O12", "space_group": "C2/m", "property": "magnetic ground state among collinear orders", "method": {"name": "r²SCAN+U (U = 2.3 eV on Co)", "program": "dft", "known_error": "On oxides and halides with a U in our tests, it told rightly whether a magnet has a net moment or is an antiferromagnet in 158 of 184, missed measured ordered moments by 0.3 μB on average, and gave an order to 10 of 11 that really have none. Its competing phases and elements may have used any of our builds. Put on one zero, their energies agreed within 0.13 meV per atom in nine of ten, but about one magnetic run in fifty ended in another state."}, "notes": ["The moments are spins alone, and a site's is that within a sphere whose radius is about 0.4 of its atom's shortest bond.", "A label such as Co1 counts that element's sites, in the structure's order.", "r²SCAN binds monovalent Cu in oxides too weakly against divalent Cu and the metal, by about 0.1 eV for each Cu atom in our test against measurement. So it makes Cu₂O unstable against CuO and Cu, though the real one is stable."], "caution": "Some of these results are doubtful; see the notes after them.", "structure": {"cell": {"a": 4.826, "b": 8.425, "c": 9.783, "beta": 99.25}, "sites": [["Li", "8j", 0.0884, 0.3291, 0.2552], ["Cu", "2a", 0, 0, 0], ["Co", "2d", 0, 0.5, 0.5], ["Co", "4g", 0, 0.3323, 0], ["Co", "4h", 0, 0.1655, 0.5], ["O", "4i", 0.2106, 0, 0.6039], ["O", "4i", 0.3656, 0, 0.1013], ["O", "8j", 0.1347, 0.1739, 0.8929], ["O", "8j", 0.1945, 0.3321, 0.6026]], "relaxed_in": "r²SCAN+U (U = 2.3 eV on Co)", "starting_structure": "a calculated one from the Alexandria database"}, "values": {"magnetic_order": "antiferromagnetic", "kind_of_order_is_decided_in_this_method": true, "net_moment_μB_per_formula_unit": 0.0, "site_moments_μB": {"Cu": [0.52, -0.52], "Co1": [1.03, -1.03], "O3": [0.13, -0.13]}, "list_of_orders": [{"order": "the ground state's order (spins opposed in none of the Cu–Cu pairs at 4.83 Å, all at 4.85 Å and all of the Co1–Cu pairs at 5.09 Å)", "energy_meV_per_magnetic_atom": -1.7}, {"order": "spins opposed in all of the Cu–Cu pairs at 4.83 Å, half at 4.85 Å and none of the Co1–Cu pairs at 5.09 Å", "energy_meV_per_magnetic_atom": -1.6}, {"order": "spins opposed in none of the Cu–Cu pairs at 4.83 Å, all at 4.85 Å and half of the Co1–Cu pairs at 5.09 Å", "energy_meV_per_magnetic_atom": -1.6}, {"order": "parallel spins", "energy_meV_per_magnetic_atom": 0}]}, "ground_state": {"method": "r²SCAN+U", "program": "dft", "energy_above_hull_meV_per_atom": 67}, "notes_on_the_results": {"notes": ["By their coarse meshes of k-points, the list's energies can be several meV off.", "One compound that might be among its lowest competing phases, Cu₅Co₁₉O₃₂ (structure by analogy, space group R3m, with 56 atoms in its primitive cell), went uncalculated, so the energy above the hull may be too low.", "Spins are parallel out to 4.83 Å, and opposed in all of the Co1–Co1 pairs at 4.85 Å and in all of the Cu–Cu pairs at 4.85 Å. The spins form alternating (011) layers, 3.2 Å apart.", "This is the lowest state found from 16 collinear starts. The list's distances and energies, per magnetic atom, are from rougher runs with fewer k-points, on the structure relaxed from parallel spins. With the full k-points, and relaxed only where that promised a gain, this state lies 1.7 meV per magnetic atom below parallel spins. Relaxing this order promised next to no gain, so its structure is the one to which the parallel start relaxed. The list leaves out further states, from −1.5 up. The atoms that count as magnetic here are all of the Cu and 1/5 of the Co.", "The electrons with a U may settle in several states, and this is the lowest that a search found in this cell. A run that starts from free atoms' orbitals, with high parallel spins, ends instead in a metal with moments of 2.9 μB. That lies 125 meV per atom above the lowest state that a search of the orbitals finds, with both on a starting guess that a learned potential had relaxed and DFT hadn't.", "The crystal has moments on Cu, which has no U, and in our tests on such compounds the gap in r²SCAN+U was typically a third of HSE06's."]}}